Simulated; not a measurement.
{"formula": "SrEr2S4", "space_group": "Pnma", "property": "electric field gradients and quadrupole couplings", "method": {"name": "r²SCAN", "program": "our DFT code", "known_error": "In our tests on 74 crystals, 83 quadrupole couplings of various elements lay typically 10% from the measured ones, and within 25% four times in five, though small ones can be far off."}, "notes": ["The gradients are for atoms at rest. Vzz is the tensor's principal value of largest size. A coupling is the size of eQVzz/h, for the isotope's tabulated quadrupole moment Q (Stone, IAEA, INDC(NDS)-0833, 2021). A site's number counts its element's sites in the structure's order.", "Any hyperfine field from the 4f moments of Er is left out.", "The remaining notes are on the crystal's structure and ground state.", "Er is calculated as trivalent, with its 4f electrons held in the core, so their moment and levels are left out. Its PAW file is pslibrary's, regenerated with an added f projector that was set by agreement with VASP.", "The gap in r²SCAN is usually too narrow, but the 4f levels that are left out, above all Pr's and Tb's, can really lie inside a wide gap, and make the real one narrower still."], "caution": "Some of these results are doubtful; see the notes after them.", "structure": {"cell": {"a": 11.975, "b": 3.95, "c": 14.222}, "sites": [["Sr", "4c", 0.2412, 0.25, 0.1627], ["Er", "4c", 0.0649, 0.25, 0.3895], ["Er", "4c", 0.0819, 0.25, 0.8999], ["S", "4c", 0.0867, 0.25, 0.5773], ["S", "4c", 0.2941, 0.25, 0.8288], ["S", "4c", 0.3722, 0.25, 0.5276], ["S", "4c", 0.475, 0.25, 0.2841]], "relaxed_in": "r²SCAN", "starting_structure": "a calculated one from the Materials Project"}, "values": {"sites": {"Sr": {"Vzz_1e21_V_per_m2": 0.165, "asymmetry": 0.71, "isotope": "87Sr", "quadrupole_coupling_size_MHz": 1.22, "highest_NQR_line_MHz": 0.194}, "Er1": {"Vzz_1e21_V_per_m2": null}, "Er2": {"Vzz_1e21_V_per_m2": null}, "S1": {"Vzz_1e21_V_per_m2": -1.77, "asymmetry": 0.65, "Vzz_axis": "at 25° to its shortest bond (to Er)", "isotope": "33S", "quadrupole_coupling_size_MHz": 2.97, "highest_NQR_line_MHz": 1.59}, "S2": {"Vzz_1e21_V_per_m2": -1.47, "asymmetry": 0.14, "Vzz_axis": "towards a neighbouring Er", "isotope": "33S", "quadrupole_coupling_size_MHz": 2.47, "highest_NQR_line_MHz": 1.24}, "S3": {"Vzz_1e21_V_per_m2": -1.32, "asymmetry": 0.1, "Vzz_axis": "towards a neighbouring Er", "isotope": "33S", "quadrupole_coupling_size_MHz": 2.21, "highest_NQR_line_MHz": 1.11}, "S4": {"Vzz_1e21_V_per_m2": -2.03, "asymmetry": 0.48, "Vzz_axis": "along b", "isotope": "33S", "quadrupole_coupling_size_MHz": 3.41, "highest_NQR_line_MHz": 1.77}}}, "ground_state": {"method": "r²SCAN", "program": "our DFT code", "energy_above_hull_meV_per_atom": 0, "magnetic_order_without_4f_moments": "none"}, "notes_on_the_results": {"notes": ["In 10²¹ V/m², Vzz comes out as +6.19 (asymmetry 0.93) at Er1 and −2.29 (asymmetry 0.80) at Er2. That isn't given as a value, since the 4f electrons are frozen as a round shell, which leaves out their own gradient.", "By Löwdin's projections, S1's p orbital along the axis of Vzz holds 1.62 electrons, and the two across it 1.59 each on average; S2's p orbital along the axis of Vzz holds 1.62 electrons, and the two across it 1.61 each on average; S4's p orbital along the axis of Vzz holds 1.63 electrons, and the two across it 1.59 each on average. These counts move charge from anions to cations, so they compare only between sites with like neighbours, and to about 0.03 electron. In our tests an imbalance of under 0.2 electron followed the gradient poorly.", "Where the asymmetry is near 1, Vzz's sign and axis say little."]}, "run_times": {"this_property": ["Our DFT code, r²SCAN single point with electric field gradients (28 atoms, 56 k-points): 15 s on 16 vCPUs (AMD EPYC).", "Our DFT code, r²SCAN single point (28 atoms, 56 k-points): 27 s on 16 vCPUs (AMD EPYC).", "Together these used 11 vCPU-minutes."]}}